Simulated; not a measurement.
{"formula": "Ag3Sn2Ge3P6", "space_group": "I-43m", "property": "point defect", "of": {"defect": "Ag vacancy"}, "method": {"name": "HSE06 supercell at one k-point, with the atoms held where r²SCAN left them after a search in PBEsol, and corrected for its size", "program": "VASP 6.6.1, with our DFT code for the band gap and the permittivities, and pydefect 0.10.1 for the correction", "known_error": "This sort of defect wasn't checked systematically, but donors' levels deeper than 0.1 eV were 0.3 eV from measured ones on average, and anion vacancies' 0.5 eV."}, "notes": ["Charges from +3 to −1 were calculated, in a supercell of 56 atoms whose images lie 10.5 Å apart. There, at one mean-value k-point, away from Γ, VASP relaxed eight defect structures with PBEsol, and then, with r²SCAN, the best at each charge that the defect held. A relaxation stops, often at its first step in the second functional, once it is predicted to gain under 4 meV more in the first or 8 meV in the second, and that gain is counted. One that runs out of steps may have up to 50 meV left. The size correction (after Kumagai and Oba) uses a static permittivity of 19.5, from our DFT code's perturbation theory with r²SCAN. That functional gives this crystal a direct gap of only 0.35 eV, so the permittivity is a rough one, from a coarse k-mesh that avoids the points of high symmetry.", "A shallow level's depth isn't the hybrid's own, since the model takes its mass and permittivity from the study in r²SCAN."], "caution": "Some of these results are doubtful; see the notes after them.", "structure": {"cell": {"a": 10.541}, "sites": [["Ag", "12e", 0.1941, 0, 0], ["Sn", "8c", 0.2064, 0.2064, 0.2064], ["Ge", "12d", 0.25, 0.5, 0], ["P", "24g", 0.1253, 0.1253, 0.6341]], "relaxed_in": "r²SCAN", "starting_structure": "a measured one from the Crystallography Open Database"}, "values": {"host_band_gap_eV": 0.5, "stable_charges": [0, -1], "transition_levels": [{"charges": "0/-1", "above_valence_band_eV": 0.02, "below_conduction_band_eV": 0.48, "kind": "shallow acceptor"}]}, "ground_state": {"method": "r²SCAN", "program": "our DFT code", "energy_above_hull_meV_per_atom": 0, "magnetic_order": "none"}, "notes_on_the_results": {"notes": ["VASP then ran HSE06 on two of the defect's structures and on the perfect cell, with the atoms held. Those are the states that were stable in r²SCAN or might become so, and the hybrid hasn't tested any other charge. The valence-band top is the perfect cell's highest level, moved by r²SCAN's step from its k-point to the true top, and the gap of 0.5 eV is HSE06's by our DFT code. These values leave out spin–orbit coupling, which hardly changes the ground state's gap.", "As the Fermi level rises through the gap, the defect's charge goes from 0 to −1. (0/−1) is shallow: no deeper state of its hole was found, and a hydrogen-like model with a calculated band mass of 0.64 free-electron masses binds it by roughly 0.023 eV. No positive state was found to be stable in the gap.", "Counting from the valence-band top, the study from r²SCAN's energies, in the same gap, has (0/−1) shallow, about 0.023 eV from the valence-band top by a hydrogen-like model.", "At a charge of −1, its 2 nearest P (at first 2.60 Å away) move about 0.1 Å inwards, its 4 nearest Ag (at first 2.89 Å away) move by under 0.05 Å on average, and its 2 nearest Sn (at first 3.08 Å away) move about 0.1 Å inwards.", "In HSE06 some of the charge is in a band at a charge of 0, so that state is left out.", "These further numbers aren't settled. A state at a charge of 0 isn't counted, since some of the charge is in a band. If it is counted, then by HSE06's own states, at 0 and −1, (0/−1) lies 0.20 eV above the valence-band top. The energy of so spread a hole depends on the cell. At its one k-point, the perfect crystal's highest filled level lies 0.02 eV below the valence-band top, and the hole gains up to 0.11 eV by exchange with itself.", "The remaining notes are on the crystal's structure and ground state.", "The ground state's band edges weren't searched for again with spin–orbit coupling, so its gap with that may be too wide.", "In r²SCAN, a gap as narrow as this crystal's is often half the real one, or less."]}, "run_times": {"this_property": ["Our DFT code, r²SCAN single point (28 atoms, 3×3×3 k-mesh): 25 s on 4 vCPUs (AMD EPYC).", "Our DFT code, HSE06 single point with band energies (28 atoms, 3×3×3 k-mesh, bands at 4 k-points): 2.5 min on 32 vCPUs (AMD EPYC).", "Our DFT code, r²SCAN single point with band energies (28 atoms, 32 k-points, bands at 4 k-points): 43 s on 4 vCPUs (AMD EPYC).", "Our DFT code, r²SCAN DFPT permittivity and Born charges with their ground state (28 atoms, 3×3×3 k-mesh): 13 min on 16 vCPUs (AMD EPYC).", "Our DFT code, r²SCAN DFPT Γ-point phonons with their ground state (28 atoms, 3×3×3 k-mesh): 43 min on 16 vCPUs (AMD EPYC).", "pydefect, finite-size charge corrections, 8 runs: 2 to 3 s each on 4 vCPUs, summing to 17 s.", "Its runs, timed or not, include those on the perfect crystal, and the semilocal search for the defect's structures."]}}